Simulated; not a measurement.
{"formula": "Mn4(C2O4)(PO4)2·2H2O", "space_group": "P2_1/c", "property": "effective masses", "method": {"name": "r²SCAN+U+rVV10 without spin–orbit coupling or phonons, as the bare bands' conductivity masses, averaged over each edge's carriers at 300 K", "program": "The DFT code and BoltzTraP2 26.3.1"}, "notes": ["A carrier's mass is the harmonic mean over directions.", "The distance to the next band is the least at one k-point, among the states within 0.1 eV of the edge.", "The moments are held in their order, which a real crystal may have lost at 300 K. Another order, even of nearly the same energy, can halve or double a heavy mass.", "Values are capped at 50 mₑ. A heavier mass is only rough, and the interpolation's noise can make it far too light.", "These masses can depend strongly on the U, and with the same U two codes differed by a quarter in one of our tests. Real carriers in such a crystal may hop as small polarons, which are left out.", "Coordinates of k are in the reciprocal axes of the conventional cell.", "The remaining notes are on the crystal's structure and ground state.", "In our tests on oxides of divalent Mn or Ni, the gap in r²SCAN with a U was mostly too narrow, by up to 1.8 eV.", "r²SCAN+U+rVV10 can choose the wrong magnetic order, or give one to a crystal that really has none."], "caution": "Some of these results are doubtful; see the notes after them.", "structure": {"cell": {"a": 10.167, "b": 6.496, "c": 10.046, "beta": 116.4}, "sites": [["Mn", "4e", 0.115, 0.1471, 0.4728], ["Mn", "4e", 0.2353, 0.5212, 0.7317], ["H", "4e", 0.2595, 0.0272, 0.7708], ["H", "4e", 0.3756, 0.1182, 0.7234], ["C", "4e", 0.4587, 0.046, 0.5418], ["P", "4e", 0.1042, 0.6513, 0.3947], ["O", "4e", 0.0434, 0.097, 0.2385], ["O", "4e", 0.0799, 0.6736, 0.9863], ["O", "4e", 0.1598, 0.0349, 0.0025], ["O", "4e", 0.2163, 0.7038, 0.3373], ["O", "4e", 0.2776, 0.1424, 0.7168], ["O", "4e", 0.3278, 0.0949, 0.4629], ["O", "4e", 0.4725, 0.5648, 0.8195]], "relaxed_in": "r²SCAN+U+rVV10 (U = 1.7 eV on Mn)", "starting_structure": "a measured one from the Crystallography Open Database"}, "values": {"electron_mass_mₑ": "over 50", "electron_masses_by_direction_mₑ": {"along c": 28, "along b": "over 50", "normal to the bc plane": "over 50"}, "electron_density_of_states_mass_mₑ": 22, "effective_density_of_conduction_states_at_300_K_per_cm3": 2.5e+21, "conduction_bottom_at": "Γ", "distance_to_the_next_conduction_band_of_its_spin_eV": 0.0, "hole_mass_mₑ": 3.0, "hole_masses_by_direction_mₑ": {"along b": 1.0, "at 3° from c": "over 50", "at 3° from the normal to the bc plane": "over 50"}, "hole_density_of_states_mass_mₑ": 9.2, "effective_density_of_valence_states_at_300_K_per_cm3": 7e+20, "valence_top_at": "zone-boundary point k = (0, 0.5, 0)", "distance_to_the_next_valence_band_of_its_spin_eV": 0.0}, "ground_state": {"method": "r²SCAN+U+rVV10", "program": "dft", "energy_above_hull_meV_per_atom": 39, "magnetic_order": "antiferromagnetic"}, "notes_on_the_results": {"notes": ["Electrons, whose edge lies at Γ: 27.8 mₑ along c, 66 along b and 3500 normal to the bc plane, with a harmonic mean of 58. Their density-of-states mass, with all bands and valleys, is 21.6 mₑ. At the edge's own wavevector, the next band of its spin lies 0.08 eV higher. Among the states within 0.1 eV of the edge, that vertical distance falls to zero.", "Holes, whose edge lies at the zone-boundary point k = (0, 0.5, 0): 1.00 mₑ along b, 110 at 3° from c and 690 at 3° from the normal to the bc plane, with a harmonic mean of 2.97. Their density-of-states mass, with all bands and valleys, is 9.22 mₑ. At the edge's own wavevector, the next band of its spin lies 0.02 eV lower. Among the states within 0.1 eV of the edge, that vertical distance falls to zero.", "The interpolation failed our checks on a uniform k-mesh of 96 points, so these masses are from one of 270, with any finer points near the band edges.", "A check of the slopes at some points suggests that the interpolation makes the electrons about 7% too light.", "The remaining notes are on the crystal's structure and ground state.", "The crystal's relaxation began in space group P-1 with 52 atoms in the primitive cell, and ended within 0.03 Å of the higher symmetry of space group P2_1/c."], "on_the_method": {"known_error": "We have no test on magnets or on bands as narrow as its electrons', whose masses depend strongly on the functional and the U, and whose real carriers often hop as small polarons."}}, "run_times": {"this_property": ["r²SCAN+U+rVV10 single point with band energies, 15 runs (52 atoms, 72 k-points, spin-polarised): from 91 s (bands at 2 k-points) to 11 min (bands at 320 k-points) on 16 vCPUs (AMD EPYC), summing to 97 min.", "BoltzTraP2, band interpolation and Boltzmann transport, 2 runs (52 atoms, 12 bands): 5 s (254 irreducible k-points) and 32 s (1,631 irreducible k-points) on 4 vCPUs (AMD EPYC).", "Together these used 26 vCPU-hours."]}}